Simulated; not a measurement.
{"formula": "Na3Mg(CO3)(PO4)", "space_group": "P2_1/m", "property": "Seebeck coefficient against doping and temperature", "of": {"carriers": "holes"}, "method": {"name": "Boltzmann equation at a constant relaxation time, on HSE06's bands with spin–orbit coupling, as our own script fitted them to its levels and r²SCAN's", "program": "The DFT code and BoltzTraP2 26.3.1", "known_error": "In our only tests with gaps over 1 eV in r²SCAN, on three oxides and TiCoSb, whose gaps reach 2.2 eV, it fell short of all 14 measured coefficients, typically by a third."}, "notes": ["BoltzTraP2 interpolated the bands from 126 k-points that symmetry leaves distinct, and misses further points near the edges by about 3 meV.", "Each mass is that of one parabolic band with as many holes and the same conductivity or Seebeck coefficient.", "The values without an axis are for grains of all orientations side by side. In so low a symmetry the axes are the conductivity's principal ones, which are found anew at each doping and temperature.", "While one sign of carrier conducts, the coefficient depends on how the relaxation time changes with energy, and not on its length. The second set of values has scattering in proportion to the density of states, which in doped crystals missed measurements by more, nearly always falling short, and sometimes had the wrong sign.", "Doping only moves the Fermi level in the static crystal's bands, which is crude at 10²¹ per cm³. Phonon drag and polarons are left out, and whether the crystal can be so doped or so heated isn't calculated.", "The remaining notes are on the crystal's structure and ground state.", "The gap in r²SCAN is typically 20 to 30% too narrow, by our tests."], "caution": "Some of these results are doubtful; see the notes after them.", "values": {"net_doping_per_cm3": [1e+18, 1e+19, 1e+20, 1e+21], "seebeck_coefficient_microvolt_per_K": {"300 K": [783, 584, 386, 192], "600 K": [835, 636, 438, 239], "900 K": [865, 667, 468, 270]}, "seebeck_coefficient_with_scattering_by_density_of_states_microvolt_per_K": {"300 K": [747, 549, 352, 166], "600 K": [833, 635, 437, 242], "900 K": [877, 679, 480, 284]}, "seebeck_coefficient_by_axis_microvolt_per_K": {"best conducting": {"300 K": [778, 579, 381, 182], "600 K": [826, 628, 429, 230], "900 K": [862, 664, 466, 268]}, "second": {"300 K": [795, 596, 399, 207], "600 K": [849, 651, 452, 254], "900 K": [874, 676, 477, 278]}, "third": {"300 K": [777, 579, 381, 191], "600 K": [829, 631, 432, 233], "900 K": [850, 652, 453, 253]}}, "conductivity_over_relaxation_time_1e18_per_ohm_m_s": {"300 K": [0.0025, 0.025, 0.25, 2.3], "600 K": [0.0016, 0.016, 0.16, 1.5], "900 K": [0.0013, 0.013, 0.13, 1.2]}, "conductivity_over_relaxation_time_by_axis_1e18_per_ohm_m_s": {"best conducting": {"300 K": [0.004, 0.04, 0.4, 3.6], "600 K": [0.0024, 0.024, 0.24, 2.2], "900 K": [0.0018, 0.018, 0.18, 1.7]}, "second": {"300 K": [0.0024, 0.024, 0.24, 2.2], "600 K": [0.0017, 0.017, 0.17, 1.7], "900 K": [0.0014, 0.014, 0.14, 1.4]}, "third": {"300 K": [0.0012, 0.012, 0.12, 1.0], "600 K": [0.00074, 0.0074, 0.074, 0.7], "900 K": [0.00055, 0.0055, 0.055, 0.52]}}, "fermi_level_below_the_valence_band_top_eV": {"300 K": [-0.19, -0.13, -0.07, 0.0], "600 K": [-0.42, -0.3, -0.18, -0.06], "900 K": [-0.67, -0.49, -0.31, -0.13]}, "conductivity_mass_in_electron_masses": {"300 K": [11, 11, 11, 12], "600 K": [17, 17, 17, 18], "900 K": [22, 22, 22, 23]}, "seebeck_mass_in_electron_masses": {"300 K": [9.4, 9.4, 9.4, 8.9], "600 K": [7.0, 7.0, 7.0, 6.7], "900 K": [5.9, 5.9, 5.9, 5.7]}, "highest_power_factor_over_relaxation_time_1e10_W_per_m_K2_s": {"300 K": 8.3, "600 K": 8.7, "900 K": 8.8}, "doping_at_that_power_factor_per_cm3": {"300 K": 1e+21, "600 K": 1e+21, "900 K": 1e+21}, "seebeck_coefficient_at_that_power_factor_microvolt_per_K": {"300 K": 192, "600 K": 239, "900 K": 270}, "gap_of_these_bands_eV": 6.51}, "structure": {"cell": {"a": 5.126, "b": 6.606, "c": 8.805, "beta": 90.31}, "sites": [["Na", "2e", 0.2367, 0.25, 0.0815], ["Na", "4f", 0.2517, 0.505, 0.7349], ["Mg", "2e", 0.7834, 0.25, 0.6467], ["C", "2e", 0.7313, 0.25, 0.936], ["P", "2e", 0.2939, 0.25, 0.415], ["O", "2e", 0.1503, 0.25, 0.5674], ["O", "2e", 0.5268, 0.25, 0.8499], ["O", "2e", 0.5914, 0.25, 0.4467], ["O", "2e", 0.7104, 0.25, 0.0812], ["O", "2e", 0.9576, 0.25, 0.8728], ["O", "4f", 0.2231, 0.0623, 0.3189]], "relaxed_in": "r²SCAN", "starting_structure": "a calculated one from the Materials Project"}, "ground_state": {"method": "r²SCAN", "program": "dft", "energy_above_hull_meV_per_atom": 0, "magnetic_order": "none"}, "notes_on_the_results": {"notes": ["The holes are so heavy that they may hop rather than move in bands, which the calculation assumes.", "The bands are r²SCAN's, corrected by a fit to HSE06's own levels at 50 k-points. Near the edges the fit misses a point that is left out of it by about 9 meV, on average.", "The bands have a gap of 6.51 eV, against a gap of 5.36 eV in r²SCAN with spin–orbit coupling.", "Within 0.3 eV of their top, the valence bands have maxima at a point near k = (0, 0.2, 0.5) (2 valleys), at a point near k = (0.26, 0, −0.27) (2 valleys), at the zone-boundary point k = (0.5, 0, −0.5) (one valley, 0.06 eV lower), at the zone-boundary point k = (0, 0.5, 0) (one valley, 0.06 eV lower) and further off at other points. Here k is in the reciprocal axes of the conventional cell. Near the valence band's top the fit misses one of HSE06's own levels by 27 meV, so a valley there may be only the fit's, and the holes' masses and coefficients may be well off. Valleys with a barrier of under 15 meV between them count as one.", "The highest power factor is sought among the dopings of 10¹⁷ to 10²¹ per cm³ that give the coefficient the carriers' own sign, and leave the Fermi level within 0.5 eV of the gap. At 300, 600 and 900 K it is still rising at one of those limits.", "The remaining notes are on the crystal's structure and ground state.", "Learned potentials relaxed some other structures of this formula and put them higher, and DFT didn't calculate them, so one may still be lower."]}, "run_times": {"this_property": ["r²SCAN+SOC single point with band energies, 5 runs (26 atoms, 36 k-points): from 18 s (bands at 8 k-points) to 58 s (bands at 78 k-points) on 16 vCPUs (AMD EPYC), summing to 2.6 min.", "Gaussian-process model of a hybrid's correction to the bands, 4 runs: 1 to 3 s each on 4 vCPUs (AMD EPYC), summing to 8 s.", "HSE06+SOC single point with band energies, 6 runs (26 atoms, 18 k-points, light settings): from 59 s to 2.0 min (both of those: bands at 6 k-points) on 32 vCPUs (AMD EPYC), summing to 7.8 min.", "BoltzTraP2, band interpolation and Boltzmann transport (26 atoms, 13 bands, 126 irreducible k-points): 6 s on 4 vCPUs (AMD EPYC).", "BoltzTraP2, band interpolation and search for valleys (26 atoms, 13 bands, 126 irreducible k-points): 3 s on 4 vCPUs (AMD EPYC).", "Together these used 4.8 vCPU-hours."]}}